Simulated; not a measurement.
{"material": "amorphous SiO₂/largely crystalline HfO₂ with an oxide layer of 50% Al and 50% Ra", "family": "dipole layers between amorphous silica and largely crystalline hafnia", "design": {"dopant": "Ra", "codopant": "Al", "share": 50}, "added_cations_1e14_per_cm2": {"Al": 3.63, "Ra": 3.63}, "method": "Learned potentials made this structure. NEP89 quenched the two films, and PET-MAD relaxed them, and then, with every mass set to 25 u, melted the middle of the stack at 5000 K, held it at 3200 K for 4.5 ps, cooled it to 1400 K in 9 ps and then to 100 K, and relaxed it. r²SCAN at 500 eV (PAW, Γ point, dipole correction) then relaxed it for up to 12 steps, towards 0.12 eV/Å. Atoms tagged 0 stayed where the potentials put them, and those tagged 2 moved as one body. The undoped stacks' and crystalline oxides' values were calculated beforehand in the DFT code, with the same PAW files. A threshold shift is the vacuum step of a blank, which is the same stack with a layer of HfO₂, less this stack's.", "check_against_measurements": "This method missed its check: for six elements, differences between mean shifts were 0.32 V off, where 0.25 was allowed and predicting no change gives 0.44. That supports a large change's direction, and not its size. The other quantities are unchecked. Measured with Al alone, in other stacks: +40 mV for each 10¹⁴/cm² (Suarez-Segovia et al., IEEE Electron Device Letters), and +0.12 V for 0.56 nm of its oxide (Zheng et al., IEEE Transactions on Electron Devices, 2022). No measured shift was compared for Ra.", "limits": "There is no silicon channel, gate metal or fixed charge, and the layer was put at the interface by hand. The potentials have no explicit long-range electrostatics. PET-MAD's energies favour large dipoles more than r²SCAN's do, so it probably exaggerates differences between layers. The slab's free faces can set its gap. The melt's height is fixed by an assumed volume for each oxide, which the added thickness mostly repeats.", "note": "This is one small glass. Its step scatters from glass to glass by 0.6 to 1.2 V, depending on the layer, so only the mean of many is a prediction. A state's shares are as the DFT code divides it among the atoms, and another division would give other shares.", "zero_of_the_shifts": "The blank only adds HfO₂ to HfO₂, which should shift nothing, yet its vacuum step lies 0.26 ± 0.05 V from that of the stack with no layer, for an unknown cause. So the zero of these shifts is unsure by about that much, and those from the blank were mostly more negative than the measured ones.", "threshold_shift_of_all_cells_V": {"mean": -0.494, "standard_error": 0.077, "cells": 127, "mean_from_the_stack_with_no_layer": -0.227}, "r2SCAN": {"vacuum_step_hafnia_less_silica_eV": 1.046, "slab_gap_eV": 2.054, "highest_filled_state_shares": {"O": 0.95, "Si": 0.0, "Hf": 0.03, "Al": 0.01, "Ra": 0.02}, "lowest_empty_state_shares": {"O": 0.53, "Si": 0.46, "Hf": 0.0, "Al": 0.01, "Ra": 0.01}, "threshold_shift_V": -2.1, "largest_force_left_eV_per_angstrom": 0.111, "dopants": {"Al": {"effective_coordination_number": 3.93, "oxygen_bond_angstrom": 1.757, "share_of_its_oxygens_on_Si": 0.5, "share_of_its_oxygens_on_Hf": 0.5}, "Ra": {"effective_coordination_number": 5.24, "oxygen_bond_angstrom": 2.768, "share_of_its_oxygens_on_Si": 0.21, "share_of_its_oxygens_on_Hf": 0.84}}, "Si_O_Si_bridges": 43, "oxygens_on_one_Si": 9, "O_O_bonds": 0}, "structure_from_the_learned_potentials": {"cell_angstrom": [10.5, 10.5, 30.0], "elements": "O Si O O O Si Si Si Si O O Si O O Si O O Si O O O Si O O O O O Si Si Si O O O O O Si O Si O Si O O O Si Si O O O Si Si O O Si O Si O O O O O O Si O O Si O O O O O O Si Hf O O Hf O Hf O Hf O O Hf O Hf O O O O O Hf Hf Hf O O Hf O O O Hf O Hf O Hf O O O O Hf Hf Hf Hf O Hf O O O Hf O O O O O Hf O Hf O O O O Hf O O O O Hf O O O O O Hf O O O O Al Al Ra O O O Ra O O Al O O Ra Al Ra O", "tags": "000101101000011110101101111000110100010111000001100111101000011001010111222211211122221111112221221122221111221112222112212122111112211121222211111111111111111111", "positions_angstrom": [[9.705, 2.914, 5.572], [5.353, 4.503, 6.982], [2.316, 9.972, 6.096], [6.113, 3.45, 10.826], [0.91, 6.389, 7.912], [9.302, 6.3, 12.027], [9.783, 9.304, 15.757], [0.956, 6.766, 6.313], [1.724, 7.264, 11.971], [6.154, 0.969, 8.178], [7.594, 1.298, 6.01], [10.492, 2.656, 8.722], [0.578, 3.699, 7.626], [7.403, 8.646, 10.267], [4.697, 2.667, 11.026], [1.696, 7.366, 10.34], [2.355, 10.436, 10.547], [9.18, 1.547, 6.348], [5.301, 10.117, 10.401], [6.654, 5.392, 6.603], [1.14, 3.67, 12.036], [2.952, 0.58, 11.876], [1.204, 1.643, 9.1], [9.302, 9.732, 12.603], [8.224, 7.051, 12.924], [4.331, 1.394, 12.051], [9.24, 4.657, 12.26], [7.882, 5.614, 7.608], [3.874, 9.891, 6.633], [2.011, 6.292, 9.098], [0.26, 6.806, 12.51], [6.459, 6.13, 10.373], [5.508, 2.968, 6.465], [2.632, 5.921, 12.282], [10.183, 0.298, 5.998], [0.75, 9.684, 6.562], [4.953, 0.424, 5.93], [7.683, 7.144, 9.859], [9.308, 1.839, 7.947], [2.354, 4.561, 11.443], [10.193, 0.063, 10.405], [3.734, 3.787, 11.628], [0.666, 5.363, 5.49], [6.073, 1.426, 6.612], [3.725, 6.947, 6.795], [9.153, 5.271, 6.764], [5.13, 4.514, 8.603], [2.098, 4.864, 9.867], [10.072, 3.385, 11.643], [10.303, 4.247, 6.305], [4.221, 5.457, 6.338], [9.93, 3.376, 10.044], [1.018, 0.105, 9.513], [7.64, 0.593, 11.13], [6.324, 4.633, 9.705], [3.804, 10.355, 8.197], [9.61, 1.954, 12.224], [2.442, 7.147, 5.859], [4.506, 8.368, 6.558], [0.769, 9.697, 8.195], [0.193, 8.203, 6.096], [6.689, 9.765, 11.18], [0.567, 9.863, 14.949], [7.91, 7.113, 8.259], [4.909, 0.551, 9.147], [2.313, 8.463, 12.835], [7.689, 4.542, 8.83], [4.274, 1.969, 9.646], [3.37, 6.848, 8.392], [2.112, 0.619, 13.169], [9.089, 6.606, 10.467], [9.205, 0.466, 11.626], [0.862, 6.48, 24.072], [0.854, 2.478, 22.504], [0.862, 5.003, 22.688], [4.36, 1.226, 24.084], [0.948, 3.422, 18.969], [4.218, 10.068, 20.073], [2.611, 5.329, 24.504], [1.12, 2.137, 20.485], [2.53, 6.449, 20.486], [8.353, 9.238, 15.024], [6.109, 3.889, 22.978], [6.112, 0.078, 24.51], [0.858, 1.223, 24.084], [7.858, 10.256, 22.69], [5.676, 1.138, 20.283], [5.548, 5.524, 16.813], [2.615, 9.09, 20.917], [9.941, 3.374, 16.865], [7.016, 6.834, 17.318], [4.491, 2.804, 20.217], [7.86, 6.479, 24.074], [4.356, 7.727, 22.496], [0.86, 10.258, 22.682], [9.455, 4.156, 18.601], [2.608, 2.52, 24.458], [7.855, 2.479, 22.498], [7.791, 3.088, 18.675], [9.597, 9.892, 18.945], [6.112, 7.769, 24.452], [7.859, 1.228, 24.082], [4.361, 10.254, 22.695], [2.61, 3.887, 22.982], [7.47, 6.587, 15.442], [6.18, 3.649, 20.93], [2.598, 3.695, 20.841], [6.48, 6.45, 19.664], [6.11, 9.141, 22.98], [9.609, 9.144, 22.968], [3.924, 8.85, 16.997], [2.265, 4.933, 19.091], [9.565, 10.357, 16.973], [4.36, 6.474, 24.079], [2.604, 7.772, 24.449], [9.602, 2.523, 24.46], [7.856, 7.729, 22.489], [0.841, 7.527, 20.382], [9.557, 3.171, 20.712], [9.611, 5.334, 24.502], [4.359, 5.003, 22.689], [8.115, 0.534, 19.522], [9.61, 7.774, 24.439], [4.634, 6.946, 20.411], [4.356, 2.475, 22.499], [2.608, 9.14, 22.974], [4.122, 0.016, 18.087], [8.585, 5.675, 17.725], [9.663, 8.934, 20.83], [4.175, 8.134, 18.973], [8.028, 7.457, 20.376], [9.611, 0.079, 24.5], [6.11, 5.328, 24.502], [0.812, 8.646, 18.678], [3.435, 9.738, 15.244], [7.637, 2.221, 20.433], [2.605, 0.077, 24.503], [5.86, 8.813, 20.864], [7.859, 5.006, 22.687], [0.862, 7.728, 22.486], [6.107, 2.52, 24.453], [9.608, 3.891, 22.983], [4.329, 5.029, 19.381], [2.997, 1.28, 20.266], [2.897, 4.34, 17.276], [0.777, 6.087, 18.42], [2.085, 9.628, 14.184], [1.013, 7.478, 17.367], [1.534, 1.792, 16.852], [10.217, 7.792, 16.23], [5.743, 8.362, 16.532], [8.144, 8.334, 18.571], [5.246, 6.776, 14.33], [9.651, 6.332, 20.445], [6.508, 9.19, 12.678], [8.1, 8.766, 13.399], [0.448, 0.826, 19.227], [4.912, 2.77, 18.206], [6.647, 0.893, 17.3], [4.609, 4.414, 17.693], [9.6, 5.328, 15.269], [2.55, 7.464, 16.609]]}, "structure_after_r2SCAN": {"cell_angstrom": [10.5, 10.5, 30.0], "elements": "O Si O O O Si Si Si Si O O Si O O Si O O Si O O O Si O O O O O Si Si Si O O O O O Si O Si O Si O O O Si Si O O O Si Si O O Si O Si O O O O O O Si O O Si O O O O O O Si Hf O O Hf O Hf O Hf O O Hf O Hf O O O O O Hf Hf Hf O O Hf O O O Hf O Hf O Hf O O O O Hf Hf Hf Hf O Hf O O O Hf O O O O O Hf O Hf O O O O Hf O O O O Hf O O O O O Hf O O O O Al Al Ra O O O Ra O O Al O O Ra Al Ra O", "tags": "000101101000011110101101111000110100010111000001100111101000011001010111222211211122221111112221221122221111221112222112212122111112211121222211111111111111111111", "positions_angstrom": [[9.705, 2.914, 5.572], [5.353, 4.503, 6.982], [2.316, 9.972, 6.096], [6.087, 3.396, 10.816], [0.91, 6.389, 7.912], [9.23, 6.228, 12.089], [9.587, 8.953, 16.003], [0.956, 6.766, 6.313], [1.652, 7.208, 11.97], [6.154, 0.969, 8.178], [7.594, 1.298, 6.01], [10.492, 2.656, 8.722], [0.578, 3.699, 7.626], [7.339, 8.63, 10.243], [4.65, 2.622, 11.028], [1.671, 7.35, 10.329], [2.271, 10.471, 10.66], [9.18, 1.547, 6.348], [5.288, 10.134, 10.403], [6.654, 5.392, 6.603], [1.132, 3.61, 11.982], [2.879, 0.491, 12.045], [1.204, 1.643, 9.1], [9.2, 9.692, 12.665], [8.185, 6.964, 13.022], [4.223, 1.387, 12.074], [9.185, 4.572, 12.265], [7.882, 5.614, 7.608], [3.874, 9.891, 6.633], [2.011, 6.292, 9.098], [0.216, 6.689, 12.485], [6.416, 6.107, 10.34], [5.508, 2.968, 6.465], [2.597, 5.886, 12.256], [10.183, 0.298, 5.998], [0.75, 9.684, 6.562], [4.953, 0.424, 5.93], [7.645, 7.128, 9.871], [9.308, 1.839, 7.947], [2.332, 4.534, 11.413], [10.149, 0.008, 10.408], [3.72, 3.779, 11.583], [0.666, 5.363, 5.49], [6.073, 1.426, 6.612], [3.725, 6.947, 6.795], [9.153, 5.271, 6.764], [5.13, 4.514, 8.603], [2.09, 4.851, 9.831], [10.052, 3.34, 11.643], [10.303, 4.247, 6.305], [4.221, 5.457, 6.338], [9.906, 3.359, 10.034], [0.991, 0.104, 9.55], [7.63, 0.571, 11.111], [6.318, 4.6, 9.719], [3.804, 10.355, 8.197], [9.628, 1.891, 12.21], [2.442, 7.147, 5.859], [4.506, 8.368, 6.558], [0.769, 9.697, 8.195], [0.193, 8.203, 6.096], [6.668, 9.75, 11.196], [0.369, 9.576, 15.185], [7.91, 7.113, 8.259], [4.909, 0.551, 9.147], [2.158, 8.415, 12.858], [7.689, 4.542, 8.83], [4.251, 1.953, 9.629], [3.37, 6.848, 8.392], [2.169, 0.428, 13.417], [9.012, 6.569, 10.525], [9.17, 0.402, 11.655], [0.407, 5.836, 24.514], [0.399, 1.834, 22.946], [0.407, 4.36, 23.131], [3.905, 0.582, 24.527], [0.413, 2.928, 19.35], [3.65, 9.598, 20.468], [2.157, 4.686, 24.947], [0.61, 1.666, 20.902], [1.995, 5.941, 20.806], [8.232, 8.998, 15.128], [5.655, 3.246, 23.42], [5.657, -0.566, 24.953], [0.404, 0.579, 24.526], [7.403, 9.613, 23.132], [5.166, 0.522, 20.588], [5.082, 5.102, 17.22], [2.2, 8.494, 21.367], [9.556, 3.129, 17.011], [6.517, 6.482, 17.648], [4.057, 2.223, 20.636], [7.406, 5.835, 24.517], [3.902, 7.083, 22.939], [0.405, 9.614, 23.125], [9.075, 3.874, 18.716], [2.154, 1.876, 24.901], [7.4, 1.836, 22.941], [7.494, 2.734, 19.077], [9.189, 9.407, 19.323], [5.658, 7.126, 24.894], [7.405, 0.584, 24.525], [3.906, 9.611, 23.138], [2.155, 3.244, 23.425], [6.824, 6.393, 15.689], [5.737, 3.051, 21.357], [2.129, 3.154, 21.233], [5.981, 6.004, 19.919], [5.655, 8.497, 23.422], [9.154, 8.5, 23.411], [3.401, 8.43, 17.431], [1.799, 4.389, 19.469], [9.326, 9.872, 17.315], [3.906, 5.83, 24.522], [2.149, 7.128, 24.892], [9.148, 1.88, 24.903], [7.401, 7.085, 22.932], [0.244, 6.943, 20.806], [9.166, 2.62, 21.28], [9.156, 4.691, 24.945], [3.905, 4.359, 23.132], [7.75, 0.114, 19.924], [9.156, 7.131, 24.882], [4.106, 6.459, 20.796], [3.902, 1.832, 22.942], [2.154, 8.497, 23.417], [3.342, -0.405, 18.47], [8.142, 5.362, 17.84], [9.195, 8.421, 21.229], [3.722, 7.705, 19.37], [7.402, 7.078, 20.753], [9.157, -0.564, 24.942], [5.656, 4.684, 24.945], [0.292, 8.031, 19.078], [3.146, 9.102, 15.474], [7.332, 1.828, 20.812], [2.151, -0.566, 24.946], [5.481, 8.161, 21.314], [7.405, 4.363, 23.129], [0.408, 7.085, 22.928], [5.652, 1.877, 24.896], [9.154, 3.248, 23.426], [3.869, 4.555, 19.837], [2.504, 0.754, 20.75], [2.531, 3.798, 17.715], [0.272, 5.479, 18.692], [1.88, 9.387, 14.368], [0.545, 6.929, 17.722], [1.056, 1.348, 17.259], [9.953, 7.41, 16.419], [5.269, 8.088, 17.071], [7.63, 7.951, 18.939], [4.474, 6.474, 14.902], [9.049, 5.855, 20.723], [6.47, 9.201, 12.678], [7.986, 8.681, 13.478], [0.06, 0.284, 19.659], [4.57, 2.32, 18.663], [6.157, 0.361, 17.801], [4.236, 3.96, 18.171], [8.924, 5.075, 15.383], [2.138, 6.944, 17.058]]}, "run_times": ["melt and quench of 2 cells with the learned potential PET-MAD, 64 runs (162 atoms): 1,942 to 4,843 s each on 4 vCPUs (AMD EPYC, Intel Xeon).", "r²SCAN relaxation, 128 runs (162 atoms): 213 to 3,487 s each on 16 vCPUs (AMD EPYC, Intel Xeon).", "HSE06 single point, 4 runs (162 atoms): 489 to 642 s each on 16 vCPUs (AMD EPYC)."]}